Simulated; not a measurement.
{"formula": "Ca2V2O7", "space_group": "P-1", "property": "core-level binding energy in X-ray photoemission", "of": {"line": "Ca 2p3/2"}, "method": {"name": "HSE06 without the valence electrons' spin–orbit coupling, with a core electron taken out of one atom in a supercell of 88 atoms, and the valence electrons relaxed (ΔSCF)", "program": "dft", "known_error": "In our tests without moments, this calculation in HSE06 missed 25 measured lines of B to Ti by 0.45 eV on average, mostly on the low side."}, "notes": ["The hole leaves the supercell charged. The DFT code adds 0.52 eV for its periodic images, with the electrons' permittivity of 3.4 to 4.2 that it gives in r²SCAN.", "Counted from the valence band's top, an energy tells as much of that top as of the atom's charge, and a spectrum that is counted from the Fermi level would lie higher.", "The sites of Ca are numbered as the structure lists them, and a value without a site is the mean over its atoms.", "The energies are the calculation's own, with no measured line to set their scale. In the supercell, the DFT code's search for a lower state of the electrons was off. Satellites, vibrations and surfaces are left out.", "The remaining notes are on the crystal's structure and ground state.", "In our tests on thirteen oxides of pentavalent V, the gap in r²SCAN was from 13% narrower than the measured one to 30% wider, and more often wider."], "values": {"binding_energy_from_the_valence_band_top_eV": 342.66, "binding_energy_from_the_valence_band_top_by_site_eV": {"Ca1": 342.87, "Ca2": 342.45}, "counted_from": "the valence band's top"}, "structure": {"cell": {"a": 6.662, "b": 6.943, "c": 7.023, "alpha": 85.81, "beta": 63.82, "gamma": 82.68}, "sites": [["Ca", "2i", 0.2361, 0.4482, 0.2375], ["Ca", "2i", 0.244, 0.841, 0.8292], ["V", "2i", 0.2246, 0.9493, 0.3447], ["V", "2i", 0.3021, 0.3334, 0.7338], ["O", "2i", 0.0384, 0.9044, 0.6299], ["O", "2i", 0.1403, 0.1807, 0.9213], ["O", "2i", 0.1555, 0.4464, 0.6037], ["O", "2i", 0.2546, 0.7862, 0.1711], ["O", "2i", 0.3643, 0.5061, 0.8604], ["O", "2i", 0.3885, 0.1295, 0.238], ["O", "2i", 0.4524, 0.8, 0.4364]], "relaxed_in": "r²SCAN", "starting_structure": "a calculated one from the Materials Project"}, "ground_state": {"method": "r²SCAN", "program": "dft", "energy_above_hull_meV_per_atom": 0, "magnetic_order": "none"}, "notes_on_the_results": {"notes": ["The same calculation in plain r²SCAN gives a mean of 345.90 eV. Part of that difference is the core's own, and alike in all of the element's crystals."]}, "run_times": {"this_property": ["HSE06 single point (22 atoms, 32 k-points): 34 s on 16 vCPUs (AMD EPYC).", "r²SCAN DFPT permittivity and Born charges with their ground state (22 atoms, 36 k-points, further k-points of its own for the field's response): 14 s on 16 vCPUs (AMD EPYC).", "pydefect, image-charge correction: 1 s on 4 vCPUs (Intel Xeon).", "HSE06 ΔSCF core-level binding energy from a ground state and a spin-polarised core-hole run, 2 runs (88 atoms, 8 k-points): 45 to 73 min each on 32 vCPUs (Intel Xeon).", "r²SCAN single point (22 atoms, 32 k-points): 10 s on 4 vCPUs (AMD EPYC).", "r²SCAN ΔSCF core-level binding energy from a ground state and a spin-polarised core-hole run, 2 runs (88 atoms, 8 k-points): 2.2 min each on 16 vCPUs (AMD EPYC).", "Together these used 65 vCPU-hours."]}}